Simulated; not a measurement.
{"formula": "AuGaS2", "space_group": "Cc", "property": "band gap", "method": {"name": "HSE06, without phonons or spin–orbit coupling, but for the values that name the coupling", "program": "dft", "known_error": "In our tests on 150 semiconductors to which it gave 1 to 4 eV, HSE06 missed the measured gap by 0.3 eV on average, and was up to about 1 eV too narrow in ionic ones."}, "notes": ["The change that spin–orbit coupling makes to the gap is from HSE06 made self-consistent with it.", "In our tests on 16 gaps under 4 eV, HSE06 with the coupling was 0.2 eV narrower than measured on average, and it can be 1 eV narrower in an ionic crystal.", "Coordinates of k are in the reciprocal axes of the conventional cell."], "caution": "The crystal's structure or ground state is in some doubt; see the notes after the results.", "structure": {"cell": {"a": 8.648, "b": 8.611, "c": 6.265, "beta": 131.18}, "sites": [["Au", "4a", 0, 0.0125, 0], ["Ga", "4a", 0.0865, 0.3797, 0.4597], ["S", "4a", 0.1691, 0.38, 0.1793], ["S", "4a", 0.2568, 0.1706, 0.7707]], "relaxed_in": "r²SCAN", "starting_structure": "a calculated one from the Alexandria database"}, "values": {"band_gap_eV": 2.14, "gap_type": "indirect", "valence_top_at": "zone-boundary point k = (0, 1, 0)", "conduction_bottom_at": "Γ", "least_direct_gap_eV": 2.68, "least_direct_gap_at": "zone-boundary point k = (0, 1, 0)", "band_gap_with_spin_orbit_eV": 1.97, "least_direct_gap_with_spin_orbit_eV": 2.54}, "ground_state": {"method": "r²SCAN", "program": "dft", "energy_above_hull_meV_per_atom": 34, "band_gap_eV": 1.72, "band_gap_with_spin_orbit_eV": 1.57, "magnetic_order": "none"}, "notes_on_the_results": {"notes": ["The remaining notes are on the crystal's structure and ground state.", "Learned potentials relaxed some other structures of this formula and put them higher, and DFT didn't calculate them, so one may still be lower."]}, "run_times": {"this_property": ["HSE06 single point with band energies, 2 runs (8 atoms): 16 s (3×3×3 k-mesh, bands at 3 k-points) and 29 s (60 k-points, bands at 4 k-points) on 16 vCPUs (AMD EPYC).", "HSE06+SOC single point with band energies (8 atoms, 3×3×3 k-mesh, bands at 3 k-points): 1.8 min on 16 vCPUs (AMD EPYC).", "Together these used 41 vCPU-minutes."]}}